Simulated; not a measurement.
{"formula": "Ba2ZrS4", "space_group": "I4/mmm", "property": "relaxed structure and ground state", "method": {"name": "r²SCAN0", "program": "dft", "in_general": "The crystal is relaxed with density functional theory in a plane-wave PAW code, using r²SCAN0, a hybrid of r²SCAN with a quarter of exact exchange, with spin. DFT starts from a learned potential's guess (PET-MAD or PET-OMat) where that lies near the starting structure, and from the starting structure too where the guess goes far. A few collinear magnetic orders are tried wherever a moment survives, and the relaxation keeps the starting symmetry unless such an order lowers it. All this is at 0 K, for perfectly ordered crystals, without zero-point energy, spin–orbit coupling, a Hubbard U or long-range dispersion forces. Here r²SCAN relaxes each crystal first and searches its magnetic orders. r²SCAN0 then relaxes it again on a coarser k-mesh, and its energy is corrected to the usual mesh by the change that r²SCAN shows between the two. In HSE06, where we tested it, that leaves an error of about 2 meV per atom in an insulator, and up to 20 in a metal. Where both functionals give a crystal no moments and a gap of over 0.15 eV, and r²SCAN shows that the coarser mesh displaces its structure, that is corrected in the same way.", "caveats": ["Here k is in the reciprocal axes of the conventional cell. r²SCAN0 is meant for wide gaps. In our tests, those that it put under 5 eV were 0.8 eV too wide on average."]}, "values": {"volume_Å3_per_atom": 27.85, "density_g_per_cm3": 4.21, "formation_energy_eV_per_atom": -2.331, "band_gap_eV": 2.28, "least_direct_gap_eV": 2.46, "magnetic_order": "none"}, "structure": {"cell": {"a": 4.969, "c": 15.786}, "sites": [["Ba", "4e", 0, 0, 0.3581], ["Zr", "2a", 0, 0, 0], ["S", "4c", 0, 0.5, 0], ["S", "4e", 0, 0, 0.1627]], "relaxed_in": "r²SCAN0", "starting_structure": "a calculated one from the Materials Project", "before_relaxation": {"space_group": "I4/mmm", "cell": {"a": 4.989, "c": 15.881}, "sites": [["Ba", "4e", 0, 0, 0.3582], ["Zr", "2a", 0, 0, 0], ["S", "4c", 0, 0.5, 0], ["S", "4e", 0, 0, 0.1627]]}}, "notes_on_the_results": {"notes": ["Relaxed Ba₂ZrS₄: space group I4/mmm, 7 atoms in the primitive cell, 27.85 Å³ per atom, 4.21 g/cm³", "Neighbours: Ba has 9 S (1 at 3.09, 4 at 3.34 and 4 at 3.53 Å). Zr has 6 S (4 at 2.48 and 2 at 2.57 Å) [ZrS₆ octahedron]. S1 has 2 Zr at 2.48 Å (180° apart) and 4 Ba at 3.34 Å. S2 has 1 Zr at 2.57 Å and 5 Ba (1 at 3.09 and 4 at 3.53 Å).", "Formation energy: −2.331 eV per atom, from bcc Ba (space group Im-3m), ω-Zr (space group P6/mmm; r²SCAN0 puts this form 18 meV per atom lower than hcp Zr) and orthorhombic S₈ (space group Fddd).", "Magnetism: no moments.", "r²SCAN had relaxed the crystal to 28.05 Å³ per atom.", "Band gap (r²SCAN0): 2.28 eV, indirect, from the zone-boundary point k = (0.5, 0.5, 0) to Γ. The least direct gap is 2.46 eV, at Γ. On this structure r²SCAN's gap is 0.93 eV, and its least direct gap is 1.08 eV. Here k is in the reciprocal axes of the conventional cell. r²SCAN0 is meant for wide gaps. In our tests, those that it put under 5 eV were 0.8 eV too wide on average."]}, "run_times": {"this_calculation": ["r²SCAN single point, 5 runs (7 atoms): from 5 s (75 k-points, spin-polarised) to 6 s (75 k-points) on 4 vCPUs, summing to 28 s.", "r²SCAN relaxation (7 atoms, 100 k-points, 5 steps): 7 s on 4 vCPUs (AMD EPYC).", "r²SCAN0 relaxation (7 atoms, 75 k-points, 5 steps): 70 s on 16 vCPUs (AMD EPYC).", "r²SCAN single point with band energies, 2 runs (7 atoms, 147 k-points): 6 s (bands at 7 k-points) and 10 s (bands at 65 k-points) on 4 vCPUs (Intel Xeon).", "r²SCAN0 single point (7 atoms, 72 k-points): 8 s on 16 vCPUs (AMD EPYC).", "r²SCAN0 single point with band energies (7 atoms, 72 k-points, bands at 1 k-point): 26 s on 16 vCPUs (Intel Xeon).", "Together these used 31 vCPU-minutes."]}}